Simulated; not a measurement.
{"formula": "Hf2FeP", "space_group": "P2_1/m", "property": "altermagnetism and spin splitting", "method": {"name": "r²SCAN", "program": "dft", "known_error": "Its classing of a given order agreed with a second analysis for all 137 antiferromagnets in our tests, so it is as sure as the calculated order and structure."}, "notes": ["The values leave out spin–orbit coupling.", "The remaining notes are on the crystal's structure and ground state.", "r²SCAN puts the magnetic metals Cr, Fe and Co too low in energy beside many of their compounds, so one that has been made can seem unstable, most of all where that element is among its competing phases.", "r²SCAN can give a metal moments that are too large, or that the real one lacks, and can choose the wrong order."], "values": {"is_altermagnet": false, "largest_spin_moment_within_a_sphere_μB": 1.88}, "structure": {"cell": {"a": 5.243, "b": 3.512, "c": 7.559, "beta": 108.7}, "sites": [["Hf", "2e", 0.2107, 0.25, 0.425], ["Hf", "2e", 0.7214, 0.25, 0.9316], ["Fe", "2e", 0.1291, 0.25, 0.7838], ["P", "2e", 0.6323, 0.25, 0.2874]], "relaxed_in": "r²SCAN", "starting_structure": "a calculated one from the Alexandria database"}, "ground_state": {"method": "r²SCAN", "program": "dft", "energy_above_hull_meV_per_atom": 112, "magnetic_order": "antiferromagnetic"}, "notes_on_the_results": {"notes": ["In the calculated order, spins are parallel out to 3.51 Å, and opposed in all of the Fe–Fe pairs at 4.29 Å and in all at 4.43 Å. The real crystal's pattern can be another.", "It isn't an altermagnet, since an inversion takes one spin's atoms to the other's, which makes the two spins' bands the same at every k-point. None of the orders that were searched is one."]}}